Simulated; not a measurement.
{"formula": "CsLiMoF6", "space_group": "C2", "property": "band gap", "method": {"name": "HSE06, without phonons or spin–orbit coupling", "program": "dft", "known_error": "In our one test on a magnet of a 4d or 5d metal HSE06's gap was about 2 eV wider than the measured one, and in 44 magnetic insulators of 3d metals it missed by 0.7 eV on average."}, "notes": ["An atomic sphere holds only a third to three quarters of a 4d or 5d ion's spin.", "Coordinates of k are in the reciprocal axes of the conventional cell.", "The remaining notes are on the crystal's structure and ground state.", "The gap in r²SCAN+U may be too narrow, but a U on Mo or W can also open a gap in a crystal that is really a metal.", "r²SCAN+U can choose the wrong magnetic order, or give one to a crystal that really has none."], "caution": "The crystal's structure or ground state is in some doubt; see the notes after the results.", "structure": {"cell": {"a": 5.499, "b": 9.066, "c": 6.538, "beta": 91.71}, "sites": [["Cs", "2a", 0, 0, 0], ["Li", "2b", 0, 0.6843, 0.5], ["Mo", "2b", 0, 0.3403, 0.5], ["F", "4c", 0.1247, 0.5072, 0.6635], ["F", "4c", 0.1864, 0.2078, 0.6767], ["F", "4c", 0.199, 0.8251, 0.6646]], "relaxed_in": "r²SCAN+U (U = 2.7 eV on Mo)", "starting_structure": "a calculated one from the Alexandria database"}, "values": {"band_gap_eV": 2.47, "gap_type": "direct", "valence_top_at": "zone-boundary point k = (0, 1, 0)", "conduction_bottom_at": "zone-boundary point k = (0, 1, 0)", "least_direct_gap_eV": 2.47, "sizes_of_the_largest_moments_within_atomic_spheres_μB": {"Mo": 1.09}}, "ground_state": {"method": "r²SCAN+U", "program": "dft", "energy_above_hull_meV_per_atom": 25, "band_gap_eV": 2.15, "magnetic_order": "ferromagnetic", "kind_of_order_is_decided_in_this_method": false}, "notes_on_the_results": {"notes": ["Both edges belong to the majority spin.", "The remaining notes are on the crystal's structure and ground state.", "The magnetic order is undecided, since the lowest states are too close to rank with confidence."]}, "run_times": {"this_property": ["HSE06 single point with band energies, 2 runs (9 atoms, 48 k-points, bands at 6 k-points, spin-polarised): 33 to 37 s each on 16 vCPUs (Intel Xeon).", "PBEsol+U single point, 2 runs (9 atoms, 18 k-points, spin-polarised): 7 s each on 4 vCPUs (Intel Xeon).", "PBEsol+U search for the lowest filling of the orbitals (9 atoms, 18 k-points, spin-polarised, light settings): 17 s on 4 vCPUs (Intel Xeon).", "Together these used 21 vCPU-minutes."]}}